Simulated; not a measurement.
{"reaction": "BMe3(NCMe) → BMe3 + MeCN", "what": "Loss of NCMe from (acetonitrile)trimethylboron as a neutral molecule, in the gas", "ligands": {"Me": "methyl", "NCMe": "acetonitrile"}, "about": "Each species is calculated as one uncharged molecule in vacuum, in its lowest form found, whatever its form in a real solid, liquid or vapour. Molecules are chosen to fill series, and some have never been made.", "series": ["Loss of NCMe from MMe3(NCMe) as a neutral molecule, in the gas", "Loss of L from BMe3L as a neutral molecule, in the gas", "Loss of NCMe from B(NCMe)Z3 as a neutral molecule, in the gas"], "method": {"program": "The DFT code, in Gaussian basis sets, with all electrons and scalar relativity (X2C).", "structures": "Shapes, conformers and spins were searched with the learned potential OrbMol-v2. The lowest few of each spin were then relaxed in PBE0-D3(BJ), which also gave the harmonic vibrations. That used x2c-TZVPPall on C and H, and the energies' basis on other atoms.", "energies": "Single points on those structures, each with a search for lower electronic states, in x2c-TZVPPall (quadruple zeta from K on) with added diffuse functions, and with no counterpoise correction. Open shells are unrestricted, and so is a singlet where that lowers it. Each species has the spin that is lowest in ωB97M-V, which is the main method. ωB97M(2) is a double hybrid.", "CCSD(T)": "On restricted Hartree–Fock orbitals, in x2c-TZVPPall, plus MP2's change on going to x2c-QZVPPall with added diffuse functions. Hf to Hg instead have cc-pwCVTZ-PP and cc-pwCVQZ-PP, with core potentials. The valence is correlated, with any shells just under it, and the rest is frozen. It isn't extrapolated to a complete basis.", "thermal_terms": "An ideal gas at 1 bar, of rigid rotors with PBE0-D3(BJ)'s unscaled harmonic vibrations. The entropy of modes under about 100 cm⁻¹ is damped by Grimme's formula. Only one conformer counts, so entropies and free energies of floppy molecules are rough. All the methods share these terms, and the spin–orbit shift.", "charges_and_bond_orders": "Intrinsic charges and spin populations come from the DFT code's own form of intrinsic atomic orbitals, and bond orders are Wiberg–Mayer indices in similar orbitals.", "spin_orbit_coupling": "Only degenerate radicals' first-order lowering is counted, from their PBE0 orbitals, or for a free atom from the DFT code's built-in PBE atom."}, "check_against_measurements": "On 25 measured binding enthalpies of neutral ligands (mostly CO on transition metals, and amines and ethers on group 13), ωB97M-V is off by a mean of 13 kJ/mol (12%), and misses the marks that were set beforehand. Its changes between like molecules are 52% off, and 23 of the 27 clear ones have the right sign. The other methods' mean errors are PBE0-D3(BJ) 14% (a miss), r²SCAN-D4 17% (a miss), ωB97M(2) 27% (a miss), CCSD(T) 9.9% on 18. CCSD(T)'s leaves out 2 cases with a free Cu atom or opposed spins, withheld by a rule made after this check showed that such values can be far off.", "check_of_the_search": "Of 139 random reactions that were searched again, with 2.5 times the effort and other random starts, 0 of 263 species and 2 of 32 saddles came out over 4 kJ/mol lower. The largest fall in a barrier was 41 kJ/mol (13%). The reaction enthalpies moved by a mean of 0.1 kJ/mol (0.04%). That leaves out 1 whose repeat hadn't ended.", "products_less_reactants": {"enthalpy_at_298_K_kJ_per_mol": {"ωB97M-V": 11.1, "PBE0-D3(BJ)": 24.9, "r²SCAN-D4": 22.7, "ωB97M(2)": 15.9, "CCSD(T)": 16.1}, "agreement": "The 5 values agree on its sign. They span 14 kJ/mol, or 124% of ωB97M-V's.", "its_parts_kJ_per_mol": {"ωB97M-V electronic energy": 19.7, "spin–orbit shift": 0.0, "PBE0-D3(BJ) zero-point energy": -11.8, "heating to 298 K": 3.1}, "PBE0-D3(BJ)_entropy_at_298_K_J_per_mol_K": 170, "ωB97M-V_Gibbs_energy_at_1_bar_kJ_per_mol": {"298 K": -39, "500 K": -73, "700 K": -106}, "D3(BJ)_dispersion's_part_of_PBE0's_value_kJ_per_mol": 10.0}, "the_broken_bond_in_PBE0-D3(BJ)": {"ligand": "NCMe", "distances_Å": {"B–N": 1.594}, "bond_order": 0.73, "relaxed_force_constant_N_per_m": 132, "ligand's_intrinsic_charge_e": 0.38, "ligand's_Bader_charge_e": -0.03, "electronic_energy_to_part_the_unrelaxed_fragments_kJ_per_mol": 104, "their_relaxation_afterwards_kJ_per_mol": {"the rest": -70, "the ligand": 0}}, "ceilings_on_the_rate": {"method": "A rough ceiling, as no path was searched: the equilibrium constant, times the rate at which the two products would rejoin if every collision of hard spheres 5 Å across did so, and at most kT/h. A barrier to rejoining, a change of spin or the need to line up makes the real rate lower, perhaps by powers of ten. It's the forward rate alone, in the high-pressure limit, so a small molecule at a reactor's pressure can be far slower, and a surface far faster. The rates aren't checked against measurements, and an error of 10 kJ/mol changes one 8-fold at 300 °C. The methods share their entropies, whose error can be tenfold too, and isn't in the spread.", "200 °C": "In every method it's at the cap that kT/h sets, 10^13.0 per s, so the energies don't limit it.", "300 °C": "In every method it's at the cap that kT/h sets, 10^13.1 per s, so the energies don't limit it.", "400 °C": "In every method it's at the cap that kT/h sets, 10^13.1 per s, so the energies don't limit it."}, "species": [{"species": "BMe3(NCMe)", "name": "(acetonitrile)trimethylboron", "formula": "C5H12BN", "spin": "singlet", "starts_relaxed": {"by the learned potential": 48, "by DFT, until clearly higher": 4}, "in_PBE0-D3(BJ)": {"bonds_to_the_centre": [{"ligand": "Me", "count": 3, "distances_Å": {"B–C": 1.619}, "bond_order": 0.94, "relaxed_force_constant_N_per_m": 302, "ligand's_intrinsic_charge_e": -0.19}, {"ligand": "NCMe", "count": 1, "distances_Å": {"B–N": 1.594}, "bond_order": 0.73, "relaxed_force_constant_N_per_m": 132, "ligand's_intrinsic_charge_e": 0.38}], "angles_degrees": {"C–B–C": [114], "C–B–N": [105]}, "centre's_charge_e": {"intrinsic": 0.18, "Bader": 1.96}, "dipole_moment_D": 7.14, "highest_filled_level_eV": -7.15, "orbital_gap_eV": 6.42, "zero_point_energy_kJ_per_mol": 426.4, "entropy_at_298_K_J_per_mol_K": 395, "strongest_harmonic_infrared_bands_[cm⁻¹,km/mol]": [[1015, 75], [1110, 74], [3015, 105], [3085, 138], [3097, 108]], "atoms_Å": "B 0.000 0.000 0.000; C 1.576 -0.324 -0.184; H 2.223 0.342 0.396; H 1.769 -1.341 0.170; H 1.904 -0.284 -1.228; C -0.473 0.056 1.547; H 0.136 0.729 2.160; H -1.521 0.351 1.667; H -0.374 -0.943 1.981; C -0.961 -0.903 -0.940; H -2.018 -0.626 -0.867; H -0.680 -0.874 -1.998; H -0.885 -1.946 -0.620; C -0.470 3.905 -1.413; C -0.308 2.556 -0.925; N -0.179 1.489 -0.539; H 0.492 4.297 -1.742; H -1.165 3.912 -2.253; H -0.863 4.540 -0.619"}}, {"species": "BMe3", "name": "trimethylborane", "formula": "C3H9B", "spin": "singlet", "starts_relaxed": {"by the learned potential": 16, "by DFT, until clearly higher": 1}, "in_PBE0-D3(BJ)": {"bonds_to_the_centre": [{"ligand": "Me", "count": 3, "distances_Å": {"B–C": 1.568}, "bond_order": 1.03, "relaxed_force_constant_N_per_m": 368, "ligand's_intrinsic_charge_e": -0.14}], "angles_degrees": {"C–B–C": [120]}, "centre's_charge_e": {"intrinsic": 0.41, "Bader": 2.01}, "dipole_moment_D": 0.0, "highest_filled_level_eV": -8.5, "orbital_gap_eV": 8.29, "zero_point_energy_kJ_per_mol": 295.4, "entropy_at_298_K_J_per_mol_K": 322, "strongest_harmonic_infrared_bands_[cm⁻¹,km/mol]": [[985, 27], [1180, 108], [1324, 262], [3081, 29], [3124, 89]], "atoms_Å": "B 0.000 0.000 0.000; C 1.081 -0.205 -1.118; H 1.787 0.635 -1.079; H 0.628 -0.141 -2.113; H 1.655 -1.131 -1.052; C -0.105 -1.022 1.185; H 0.853 -1.059 1.718; H -0.892 -0.817 1.913; H -0.245 -2.036 0.796; C -0.974 1.227 -0.068; H -1.012 1.754 0.891; H -1.993 0.848 -0.220; H -0.764 1.949 -0.860"}}, {"species": "MeCN", "name": "acetonitrile", "formula": "C2H3N", "smiles": "CC#N", "spin": "singlet"}], "run_times": ["search over shapes, conformers and spins, with the learned potential OrbMol-v2, 3 runs (6 to 19 atoms): 12 to 77 s each on 4 vCPUs (AMD EPYC).", "PBE0-D3(BJ) relaxations and vibrations, in the DFT code (19 atoms): 99 s on 8 vCPUs (AMD EPYC).", "single points in four functionals, with PBE0's charges and bond orders, in the DFT code (19 atoms): 75 s on 8 vCPUs (AMD EPYC).", "PBE0-D3(BJ) relaxations and vibrations, in the DFT code, 2 runs (6 to 13 atoms): 20 to 22 s each on 4 vCPUs (AMD EPYC).", "single points in four functionals, with PBE0's charges and bond orders, in the DFT code, 2 runs (6 to 13 atoms): 14 to 42 s each on 4 vCPUs (AMD EPYC).", "CCSD(T) in a triple-zeta basis, and MP2 in a quadruple-zeta one, in the DFT code (19 atoms): 161 s on 16 vCPUs (AMD EPYC).", "CCSD(T) in a triple-zeta basis, and MP2 in a quadruple-zeta one, in the DFT code (13 atoms): 21 s on 8 vCPUs (AMD EPYC).", "CCSD(T) in a triple-zeta basis, and MP2 in a quadruple-zeta one, in the DFT code (6 atoms): 6 s on 4 vCPUs (AMD EPYC).", "PBE0-D3(BJ) single points of the two unrelaxed fragments, in the DFT code (13 atoms): 7 s on 4 vCPUs (AMD EPYC)."]}